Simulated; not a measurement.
{"reaction": "ZrCl3(NC4H8) → ZrCl3 + NC4H8", "what": "Loss of NC4H8 from trichloro(pyrrolidino)zirconium as a radical, in the gas", "ligands": {"NC4H8": "pyrrolidino"}, "about": "Each species is calculated as one uncharged molecule in vacuum, in its lowest form found, whatever its form in a real solid, liquid or vapour. Molecules are chosen to fill series, and some have never been made.", "series": ["Loss of NC4H8 from MCl3(NC4H8) as a radical, in the gas", "Loss of X from ZrCl3X as a radical, in the gas"], "method": {"program": "The DFT code, in Gaussian basis sets, with all electrons and scalar relativity (X2C).", "structures": "Shapes, conformers and spins were searched with the learned potential OrbMol-v2. The lowest few of each spin were then relaxed in PBE0-D3(BJ), which also gave the harmonic vibrations. That used x2c-TZVPPall on C and H, and the energies' basis on other atoms.", "energies": "Single points on those structures, each with a search for lower electronic states, in x2c-TZVPPall (quadruple zeta from K on) with added diffuse functions, and with no counterpoise correction. Open shells are unrestricted, and so is a singlet where that lowers it. Each species has the spin that is lowest in ωB97M-V, which is the main method. ωB97M(2) is a double hybrid. Its second-order term can fail badly for a partly filled d shell, above all in the first row.", "CCSD(T)": "On restricted Hartree–Fock orbitals, in x2c-TZVPPall, plus MP2's change on going to x2c-QZVPPall with added diffuse functions. Hf to Hg instead have cc-pwCVTZ-PP and cc-pwCVQZ-PP, with core potentials. The valence is correlated, with any shells just under it, and the rest is frozen. It isn't extrapolated to a complete basis.", "thermal_terms": "An ideal gas at 1 bar, of rigid rotors with PBE0-D3(BJ)'s unscaled harmonic vibrations. The entropy of modes under about 100 cm⁻¹ is damped by Grimme's formula. Only one conformer counts, so entropies and free energies of floppy molecules are rough. All the methods share these terms, and the spin–orbit shift.", "charges_and_bond_orders": "Intrinsic charges and spin populations come from the DFT code's own form of intrinsic atomic orbitals, and bond orders are Wiberg–Mayer indices in similar orbitals.", "spin_orbit_coupling": "Its shift is that of self-consistent two-component PBE0, in a triple-zeta basis with spin–orbit core potentials on heavy atoms. A light degenerate radical has its first-order lowering instead, and a free F, Cl or Br atom has its hydride's shift plus that lowering (an atom's from the DFT code's built-in PBE atom)."}, "check_against_measurements": "This reaction counts as unchecked, as the check had too few cases like it. On 30 measured transition metals' bond enthalpies (nearly all to F, Cl or methyl, and none of them to Zr or Hf), ωB97M-V is off by a mean of 18 kJ/mol (4.8%), and passes the marks that were set beforehand.", "check_of_the_search": "Of 139 random reactions that were searched again, with 2.5 times the effort and other random starts, 0 of 263 species and 2 of 32 saddles came out over 4 kJ/mol lower. The largest fall in a barrier was 41 kJ/mol (13%). The reaction enthalpies moved by a mean of 0.1 kJ/mol (0.04%). That leaves out 1 whose repeat hadn't ended.", "products_less_reactants": {"enthalpy_at_298_K_kJ_per_mol": {"ωB97M-V": 366.1, "PBE0-D3(BJ)": 359.6, "r²SCAN-D4": 351.6, "ωB97M(2)": 377.0, "CCSD(T)": 378.7}, "agreement": "The 5 values agree on its sign. They span 27 kJ/mol, or 7% of ωB97M-V's.", "its_parts_kJ_per_mol": {"ωB97M-V electronic energy": 377.6, "spin–orbit shift": -0.1, "PBE0-D3(BJ) zero-point energy": -10.5, "heating to 298 K": -0.8}, "PBE0-D3(BJ)_entropy_at_298_K_J_per_mol_K": 168, "ωB97M-V_Gibbs_energy_at_1_bar_kJ_per_mol": {"298 K": 316, "500 K": 279, "700 K": 242}, "D3(BJ)_dispersion's_part_of_PBE0's_value_kJ_per_mol": 18.8}, "the_broken_bond_in_PBE0-D3(BJ)": {"ligand": "NC4H8", "distances_Å": {"Zr–N": 1.968}, "bond_order": 1.16, "relaxed_force_constant_N_per_m": 356, "ligand's_intrinsic_charge_e": -0.15, "ligand's_Bader_charge_e": -0.43, "electronic_energy_to_part_the_unrelaxed_fragments_kJ_per_mol": 404, "their_relaxation_afterwards_kJ_per_mol": {"the rest": -18, "the ligand": -16}}, "ceilings_on_the_rate": {"method": "A rough ceiling, as no path was searched: the equilibrium constant, times the rate at which the two products would rejoin if every collision of hard spheres 5 Å across did so, and at most kT/h. A barrier to rejoining, a change of spin or the need to line up makes the real rate lower, perhaps by powers of ten. It's the forward rate alone, in the high-pressure limit, so a small molecule at a reactor's pressure can be far slower, and a surface far faster. The rates aren't checked against measurements, and an error of 10 kJ/mol changes one 8-fold at 300 °C. The methods share their entropies, whose error can be tenfold too, and isn't in the spread.", "200 °C": {"log10_of_the_rate_per_s": {"ωB97M-V": -21.6, "PBE0-D3(BJ)": -20.9, "r²SCAN-D4": -20.0, "ωB97M(2)": -22.8, "CCSD(T)": -23.0}, "spread_across_methods_in_powers_of_ten": 3.0, "in_ωB97M-V": {"set_by": "the products' parting", "ΔH_kJ_per_mol": 364, "log10_of_the_prefactor_of_exp(−ΔH/RT)_per_s": 18.6}}, "300 °C": {"log10_of_the_rate_per_s": {"ωB97M-V": -14.5, "PBE0-D3(BJ)": -13.9, "r²SCAN-D4": -13.2, "ωB97M(2)": -15.5, "CCSD(T)": -15.7}, "spread_across_methods_in_powers_of_ten": 2.5, "in_ωB97M-V": {"set_by": "the products' parting", "ΔH_kJ_per_mol": 363, "log10_of_the_prefactor_of_exp(−ΔH/RT)_per_s": 18.6}}, "400 °C": {"log10_of_the_rate_per_s": {"ωB97M-V": -9.5, "PBE0-D3(BJ)": -9.0, "r²SCAN-D4": -8.4, "ωB97M(2)": -10.4, "CCSD(T)": -10.5}, "spread_across_methods_in_powers_of_ten": 2.1, "in_ωB97M-V": {"set_by": "the products' parting", "ΔH_kJ_per_mol": 362, "log10_of_the_prefactor_of_exp(−ΔH/RT)_per_s": 18.5}}}, "species": [{"species": "ZrCl3(NC4H8)", "name": "trichloro(pyrrolidino)zirconium", "formula": "C4H8Cl3NZr", "spin": "singlet", "starts_relaxed": {"by the learned potential": 16, "by DFT, until clearly higher": 1}, "in_PBE0-D3(BJ)": {"bonds_to_the_centre": [{"ligand": "Cl", "count": 2, "distances_Å": {"Zr–Cl": 2.355}, "bond_order": 0.95, "relaxed_force_constant_N_per_m": 218, "ligand's_intrinsic_charge_e": -0.39}, {"ligand": "Cl", "count": 1, "distances_Å": {"Zr–Cl": 2.342}, "bond_order": 1.01, "relaxed_force_constant_N_per_m": 227, "ligand's_intrinsic_charge_e": -0.36}, {"ligand": "NC4H8", "count": 1, "distances_Å": {"Zr–N": 1.968}, "bond_order": 1.16, "relaxed_force_constant_N_per_m": 356, "ligand's_intrinsic_charge_e": -0.15}], "angles_degrees": {"Cl–Zr–Cl": [109, 113, 114], "Cl–Zr–N": [106, 107, 108]}, "centre's_charge_e": {"intrinsic": 1.3, "Bader": 2.37}, "dipole_moment_D": 3.99, "highest_filled_level_eV": -7.38, "orbital_gap_eV": 5.42, "zero_point_energy_kJ_per_mol": 321.8, "entropy_at_298_K_J_per_mol_K": 474, "strongest_harmonic_infrared_bands_[cm⁻¹,km/mol]": [[400, 91], [414, 111], [425, 74], [1014, 124], [3013, 81]], "atoms_Å": "Zr 0.000 0.000 0.000; Cl -1.159 -0.769 -1.900; Cl -0.881 1.994 0.858; Cl 2.299 0.088 -0.487; C -1.020 -3.613 1.410; C -1.742 -2.819 2.517; C -0.962 -1.500 2.628; N -0.239 -1.391 1.372; C 0.189 -2.749 1.049; H -0.718 -4.609 1.733; H -1.665 -3.729 0.539; H -1.752 -3.349 3.469; H -2.779 -2.629 2.239; H -1.597 -0.630 2.791; H -0.244 -1.548 3.457; H 1.064 -3.014 1.656; H 0.483 -2.844 -0.002"}}, {"species": "ZrCl3", "name": "zirconium trichloride", "formula": "Cl3Zr", "spin": "doublet", "⟨S²⟩_in_ωB97M-V": 0.751, "starts_relaxed": {"by the learned potential": 16, "by DFT, until clearly higher": 5}, "in_PBE0-D3(BJ)": {"bonds_to_the_centre": [{"ligand": "Cl", "count": 3, "distances_Å": {"Zr–Cl": 2.327}, "bond_order": 1.03, "relaxed_force_constant_N_per_m": 235, "ligand's_intrinsic_charge_e": -0.36}], "angles_degrees": {"Cl–Zr–Cl": [120]}, "centre's_charge_e": {"intrinsic": 1.07, "Bader": 1.92}, "centre's_intrinsic_spin_population": 1.05, "dipole_moment_D": 0.0, "highest_filled_level_eV": -6.25, "orbital_gap_eV": 3.61, "zero_point_energy_kJ_per_mol": 8.6, "entropy_at_298_K_J_per_mol_K": 342, "strongest_harmonic_infrared_bands_[cm⁻¹,km/mol]": [[423, 245]], "atoms_Å": "Zr 0.000 0.000 0.000; Cl 0.529 -2.262 0.126; Cl -2.108 0.664 -0.728; Cl 1.581 1.598 0.600"}}, {"species": "NC4H8", "name": "the neutral radical of the pyrrolidino ligand", "formula": "C4H8N", "smiles": "C1CC[N]C1", "spin": "doublet", "⟨S²⟩_in_ωB97M-V": 0.754}], "run_times": ["search over shapes, conformers and spins, with the learned potential OrbMol-v2, 3 runs (4 to 17 atoms): 11 to 61 s each on 4 vCPUs (AMD EPYC).", "PBE0-D3(BJ) relaxations and vibrations, in the DFT code (17 atoms): 370 s on 8 vCPUs (AMD EPYC).", "single points in four functionals, with PBE0's charges and bond orders, in the DFT code (17 atoms): 148 s on 8 vCPUs (AMD EPYC).", "PBE0-D3(BJ) relaxations and vibrations, in the DFT code, 2 runs (4 to 13 atoms): 39 to 356 s each on 4 vCPUs (AMD EPYC).", "single points in four functionals, with PBE0's charges and bond orders, in the DFT code, 2 runs (4 to 13 atoms): 59 to 62 s each on 4 vCPUs (AMD EPYC).", "PBE0 single points without and with spin–orbit coupling, in the DFT code (17 atoms): 22 s on 8 vCPUs (AMD EPYC).", "CCSD(T) in a triple-zeta basis, and MP2 in a quadruple-zeta one, in the DFT code (17 atoms): 430 s on 32 vCPUs (AMD EPYC).", "PBE0 single points without and with spin–orbit coupling, in the DFT code, 2 runs (4 to 13 atoms): 27 to 30 s each on 4 vCPUs (AMD EPYC).", "CCSD(T) in a triple-zeta basis, and MP2 in a quadruple-zeta one, in the DFT code (4 atoms): 82 s on 8 vCPUs (AMD EPYC).", "CCSD(T) in a triple-zeta basis, and MP2 in a quadruple-zeta one, in the DFT code (13 atoms): 80 s on 16 vCPUs (AMD EPYC).", "PBE0-D3(BJ) single points of the two unrelaxed fragments, in the DFT code (4 atoms): 18 s on 8 vCPUs (AMD EPYC)."]}